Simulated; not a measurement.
{"formula": "Cd3SiO5", "space_group": "P4/nmm", "property": "Seebeck coefficient against doping and temperature", "of": {"carriers": "holes"}, "method": {"name": "Boltzmann equation at a constant relaxation time, on HSE06's bands with spin–orbit coupling, as our own script fitted them to its levels and r²SCAN's", "program": "The DFT code and BoltzTraP2 26.3.1", "known_error": "In our only tests with gaps over 1 eV in r²SCAN, on three oxides and TiCoSb, whose gaps reach 2.2 eV, it fell short of all 14 measured coefficients, typically by a third."}, "notes": ["BoltzTraP2 interpolated the bands from 111 k-points that symmetry leaves distinct, and misses further points near the edges by about 2 meV.", "Each mass is that of one parabolic band with as many holes and the same conductivity or Seebeck coefficient.", "The values without an axis are for grains of all orientations side by side.", "While one sign of carrier conducts, the coefficient depends on how the relaxation time changes with energy, and not on its length. The second set of values has scattering in proportion to the density of states, which in doped crystals missed measurements by more, nearly always falling short, and sometimes had the wrong sign.", "Doping only moves the Fermi level in the static crystal's bands, which is crude at 10²¹ per cm³. Phonon drag and polarons are left out, and whether the crystal can be so doped or so heated isn't calculated.", "The remaining notes are on the crystal's structure and ground state.", "The gap of an oxide of Zn, Cd, In or tetravalent Sn in r²SCAN is often half the real one."], "caution": "Some of these results are doubtful; see the notes after them.", "values": {"net_doping_per_cm3": [1e+18, 1e+19, 1e+20, 1e+21], "seebeck_coefficient_microvolt_per_K": {"300 K": [663, 466, 279, 129], "600 K": [783, 585, 389, 204], "900 K": [837, 639, 441, 248]}, "seebeck_coefficient_with_scattering_by_density_of_states_microvolt_per_K": {"300 K": [553, 357, 173, 59], "600 K": [685, 487, 293, 129], "900 K": [761, 563, 366, 185]}, "seebeck_coefficient_by_axis_microvolt_per_K": {"a": {"300 K": [662, 465, 277, 126], "600 K": [778, 580, 383, 198], "900 K": [830, 631, 434, 240]}, "c": {"300 K": [669, 472, 285, 140], "600 K": [805, 607, 411, 228], "900 K": [863, 665, 467, 273]}}, "conductivity_over_relaxation_time_1e18_per_ohm_m_s": {"300 K": [0.018, 0.18, 1.8, 16], "600 K": [0.015, 0.15, 1.5, 14], "900 K": [0.013, 0.13, 1.3, 12]}, "conductivity_over_relaxation_time_by_axis_1e18_per_ohm_m_s": {"a": {"300 K": [0.022, 0.22, 2.2, 20], "600 K": [0.018, 0.18, 1.8, 17], "900 K": [0.015, 0.15, 1.5, 14]}, "c": {"300 K": [0.01, 0.1, 0.99, 9.2], "600 K": [0.0093, 0.093, 0.92, 9.1], "900 K": [0.0089, 0.089, 0.89, 8.9]}}, "fermi_level_below_the_valence_band_top_eV": {"300 K": [-0.12, -0.06, 0.0, 0.09], "600 K": [-0.32, -0.21, -0.08, 0.05], "900 K": [-0.55, -0.37, -0.19, 0.0]}, "conductivity_mass_in_electron_masses": {"300 K": [1.5, 1.5, 1.6, 1.7], "600 K": [1.9, 1.9, 1.9, 2.0], "900 K": [2.2, 2.2, 2.2, 2.3]}, "seebeck_mass_in_electron_masses": {"300 K": [3.7, 3.8, 4.0, 5.0], "600 K": [4.7, 4.7, 4.8, 5.0], "900 K": [4.8, 4.8, 4.8, 4.8]}, "highest_power_factor_over_relaxation_time_1e10_W_per_m_K2_s": {"300 K": 27, "600 K": 59, "900 K": 77}, "doping_at_that_power_factor_per_cm3": {"300 K": 1e+21, "600 K": 1e+21, "900 K": 1e+21}, "seebeck_coefficient_at_that_power_factor_microvolt_per_K": {"300 K": 129, "600 K": 204, "900 K": 248}, "gap_of_these_bands_eV": 2.51}, "structure": {"origin_choice": 2, "cell": {"a": 6.827, "c": 4.997}, "sites": [["Cd", "2c", 0.25, 0.25, 0.4647], ["Cd", "4d", 0, 0, 0], ["Si", "2b", 0.75, 0.25, 0.5], ["O", "2c", 0.25, 0.25, 0.8938], ["O", "8i", 0.25, 0.5607, 0.3008]], "relaxed_in": "r²SCAN", "starting_structure": "a calculated one from the Materials Project"}, "ground_state": {"method": "r²SCAN", "program": "dft", "energy_above_hull_meV_per_atom": 1, "magnetic_order": "none"}, "notes_on_the_results": {"notes": ["The bands are r²SCAN's, corrected by a fit to HSE06's own levels at 37 k-points. Near the edges the fit misses a point that is left out of it by about 8 meV, on average.", "The bands have a gap of 2.51 eV, against a gap of 1.55 eV in r²SCAN with spin–orbit coupling.", "Within 0.3 eV of their top, the valence bands have maxima at Γ (one valley, shared by 2 bands), at A (one valley, shared by 2 bands, 0.05 eV lower), at A (one valley, shared by 2 bands, 0.19 eV lower), at A (one valley, shared by 2 bands, 0.23 eV lower) and further off at other points. Valleys with a barrier of under 15 meV between them count as one.", "The highest power factor is sought among the dopings of 10¹⁷ to 10²¹ per cm³ that give the coefficient the carriers' own sign, and leave the Fermi level within 0.5 eV of the gap. At 300, 600 and 900 K it is still rising at one of those limits."]}, "run_times": {"this_property": ["r²SCAN+SOC single point with band energies, 6 runs (18 atoms, 48 k-points): from 10 s (bands at 7 k-points) to 29 s (bands at 27 k-points) on 16 vCPUs (AMD EPYC), summing to 1.9 min.", "Gaussian-process model of a hybrid's correction to the bands, 3 runs: 1 s each on 4 vCPUs (AMD EPYC), summing to 3 s.", "HSE06+SOC single point with band energies, 3 runs (18 atoms, 16 k-points, light settings): from 94 s to 1.8 min (both of those: bands at 9 k-points) on 16 vCPUs (AMD EPYC), summing to 4.9 min.", "BoltzTraP2, band interpolation and Boltzmann transport (18 atoms, 11 bands, 111 irreducible k-points): 3 s on 4 vCPUs (AMD EPYC).", "BoltzTraP2, band interpolation and search for valleys (18 atoms, 11 bands, 111 irreducible k-points): 2 s on 4 vCPUs (AMD EPYC).", "Together these used 1.8 vCPU-hours."]}}